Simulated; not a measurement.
{"formula": "LiCoO2", "space_group": "R-3m", "property": "the optical frequencies, with the atoms that move in each", "method": {"name": "lattice dynamics at Γ, starting from the crystal as relaxed in BLYP", "program": "our DFT code", "run_in": "BLYP", "as_run": ["Our DFT code calculated the vibrations at Γ by perturbation theory in BLYP, for the relaxed crystal."], "in_general": "The harmonic frequencies at the zone centre of the primitive cell are calculated in the ground state's own method and magnetic order, for a metal or an insulator. They leave out the longitudinal shift, anharmonicity and the rest of the zone, so they can't show that a crystal is stable. Against 15 or more crystals' measurements, r²SCAN's and HSE06's highest frequency was typically 2 or 3% off, more if soft. Our DFT code gives the force constants, or VASP the forces on displaced atoms, from which our own scripts take them. The scripts impose the crystal's symmetry and the acoustic sum rule, and find the modes."}, "notes": ["Our DFT code calculated the vibrations at Γ by perturbation theory in BLYP, for the relaxed crystal."], "values": {"lowest_optical_vibration_at_Γ_in_cm⁻¹": 179, "highest_vibration_at_Γ_without_the_longitudinal_shift_in_cm⁻¹": 559}, "structure": {"cell": {"a": 2.88, "c": 14.181}, "sites": [["Li", "3a", 0, 0, 0], ["Co", "3b", 0, 0, 0.5], ["O", "6c", 0, 0, 0.2391]], "relaxed_in": "BLYP", "starting_structure": "a measured one from the Crystallography Open Database"}, "notes_on_the_results": {"notes": ["Optical vibrations at Γ in cm⁻¹, each with the element that has the largest share of its kinetic energy: 179 (×2, 93% Li), 336 (83% Li), 430 (×2, 100% O), 488 (×2, 65% O), 521 (51% O), 559 (100% O). In a polar crystal these are the transverse frequencies.", "Each element's frequency in cm⁻¹, if one of its atoms moved in every primitive cell, all in step, with the other atoms held, as a root mean square over sites and directions: Li 244, Co 305 and O 438. That leaves out the forces between an atom and its own copies, the nearest 2.9 Å away, so an atom that moved alone could be far faster. The root mean square of all the frequencies at Γ, with the three acoustic ones as zero, is 366 cm⁻¹."]}, "run_times": {"this_calculation": ["Our DFT code, BLYP DFPT Γ-point phonons with their ground state (4 atoms, 864 k-points): 41 s on 4 vCPUs (Intel Xeon)."]}}